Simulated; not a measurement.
{"formula": "C11H10Cl4N2Pd", "space_group": "P-1", "property": "relaxed structure and formation energy", "method": {"name": "r²SCAN+rVV10", "program": "dft", "known_error": "On molecular and organic crystals with hydrogen in our tests, none with a Hubbard U, it put 14 formation energies 0.1 eV per atom below their measured enthalpies, and made volumes 5% too small, on average. Its competing phases and elements may have used any of our builds. Put on one zero, their energies agreed within 0.13 meV per atom in nine of ten, but about one magnetic run in fifty ended in another state."}, "notes": ["The hull is built from a list of measured and predicted phases of these elements, in the same method. Most of those were relaxed by a learned potential and then loosely by DFT, which in a few left the potential's cell as it was.", "In our tests the cohesive energies of 22 transition metals missed by 0.4 eV per atom on average, and a compound carries its elements' errors in proportion.", "The formation energy leaves out zero-point energy, which matters with so much hydrogen.", "The cohesive energy is relative to free atoms, and not to free molecules.", "An organic compound can lie far above the hull and still keep, since its bonds change only over high barriers.", "The groups are judged by their atoms' distances, and leave out bonds to metals.", "A label such as N1 counts that element's sites, in the structure's order.", "The formation energy is relative to N₂ molecules, H₂ molecules, fcc Pd (ferromagnetic in r²SCAN+rVV10, unlike the real metal; the moments lower that metal by about 10 meV per Pd atom), graphite and Cl₂ molecules.", "Our list of phases has no other structure of this formula, so none was compared.", "In a crystal of molecules, the gap in r²SCAN+rVV10 was typically 35 to 45% narrower than by G₀W₀ in our tests."], "values": {"formation_energy_eV_per_atom": -0.164, "energy_above_hull_meV_per_atom": 242, "cohesive_energy_eV_per_atom": 4.72, "band_gap_eV": 2.55, "gap_is_direct": false, "least_direct_gap_eV": 2.61, "density_g_per_cm3": 2.08, "volume_Å3_per_atom": 11.93, "magnetic_order": "none", "covalent_groups_of_non_metals_per_formula_unit": {"C10H8N2": 1, "CH2Cl2": 1}, "dimensions_of_bonding": 0, "is_polar": false, "nearest_neighbours_Å": {"H–C": 1.08, "N–C": 1.34, "C–Cl": 1.78, "N–Pd": 2.02, "Pd–Cl": 2.3}, "neighbours": {"N1 and N2": "2 C at 1.34 to 1.36 Å (120° apart) and 1 Pd at 2.02 Å", "H1, H2, H3, H4, H5, H6, H7, H8, H9 and H10": "1 C at 1.08 to 1.09 Å", "Pd": "2 N at 2.02 Å (81° apart) and 2 Cl at 2.30 and 2.31 Å [PdN₂Cl₂ square, angles 81 to 95°]", "C1 and C4": "1 N at 1.36 Å and 2 C at 1.39 to 1.46 Å", "C2 and C9": "1 H at 1.08 Å, 1 N at 1.34 Å and 1 C at 1.39 Å (N–C–C 122°)", "C3, C5, C6, C7, C8 and C10": "1 H at 1.08 Å and 2 C at 1.39 Å (C–C–C 119 to 120°)", "C11": "2 H at 1.09 Å (113° apart) and 2 Cl at 1.78 Å (Cl–C–Cl 112°)", "Cl1 and Cl3": "1 Pd at 2.30 to 2.31 Å", "Cl2 and Cl4": "1 C at 1.78 Å"}, "lowest_mixture_of_other_formulas": [{"formula": "(NH4)2PdCl4", "space_group": "P422", "share_of_atoms": 0.536, "formation_energy_eV_per_atom": -0.715, "structure_is_from": "our own calculations"}, {"formula": "C", "share_of_atoms": 0.375}, {"formula": "CH4", "space_group": "I-43m", "share_of_atoms": 0.089, "formation_energy_eV_per_atom": -0.258, "structure_is_from": "the Materials Project"}], "energy_above_that_mixture_meV_per_atom": 242}, "structure": {"cell": {"a": 8.671, "b": 9.041, "c": 9.848, "alpha": 72.27, "beta": 65.35, "gamma": 81.01}, "sites": [["N", "2i", 0.0188, 0.1419, 0.2176], ["N", "2i", 0.2107, 0.9796, 0.3609], ["H", "2i", 0.0296, 0.6683, 0.3768], ["H", "2i", 0.0528, 0.6422, 0.8903], ["H", "2i", 0.128, 0.2036, 0.7286], ["H", "2i", 0.2282, 0.5325, 0.4992], ["H", "2i", 0.2643, 0.7436, 0.9458], ["H", "2i", 0.3036, 0.032, 0.8619], ["H", "2i", 0.3952, 0.9802, 0.4404], ["H", "2i", 0.3999, 0.43, 0.9759], ["H", "2i", 0.4171, 0.6921, 0.5318], ["H", "2i", 0.4265, 0.5606, 0.2109], ["Pd", "2i", 0.1797, 0.212, 0.2845], ["C", "2i", 0.0008, 0.9856, 0.2626], ["C", "2i", 0.0738, 0.7652, 0.8566], ["C", "2i", 0.1144, 0.0791, 0.7658], ["C", "2i", 0.1089, 0.8953, 0.3409], ["C", "2i", 0.1116, 0.7342, 0.3926], ["C", "2i", 0.1914, 0.8236, 0.8867], ["C", "2i", 0.2124, 0.9827, 0.8402], ["C", "2i", 0.2231, 0.6583, 0.4613], ["C", "2i", 0.3178, 0.9063, 0.428], ["C", "2i", 0.3282, 0.7457, 0.4787], ["C", "2i", 0.4587, 0.3817, 0.8766], ["Cl", "2i", 0.1278, 0.4745, 0.1937], ["Cl", "2i", 0.3072, 0.4039, 0.7933], ["Cl", "2i", 0.3625, 0.2702, 0.3747], ["Cl", "2i", 0.4892, 0.8174, 0.0547]], "relaxed_in": "r²SCAN+rVV10", "before_relaxation": {"source": "a measured one from the Crystallography Open Database", "space_group": "P-1", "cell": {"a": 8.791, "b": 9.112, "c": 10.185, "alpha": 72.48, "beta": 66.98, "gamma": 81.43}, "sites": [["N", "2i", 0.0214, 0.1449, 0.2197], ["N", "2i", 0.2084, 0.9831, 0.3652], ["H", "2i", 0.049, 0.691, 0.372], ["H", "2i", 0.062, 0.666, 0.876], ["H", "2i", 0.123, 0.183, 0.736], ["H", "2i", 0.227, 0.57, 0.482], ["H", "2i", 0.234, 0.755, 0.942], ["H", "2i", 0.275, 0.012, 0.855], ["H", "2i", 0.374, 0.974, 0.448], ["H", "2i", 0.385, 0.413, 0.971], ["H", "2i", 0.399, 0.7, 0.52], ["H", "2i", 0.457, 0.571, 0.185], ["Pd", "2i", 0.1789, 0.2143, 0.2887], ["C", "2i", 0.0041, 0.9901, 0.2616], ["C", "2i", 0.0692, 0.7645, 0.8546], ["C", "2i", 0.1069, 0.0739, 0.7675], ["C", "2i", 0.1113, 0.899, 0.341], ["C", "2i", 0.1169, 0.7415, 0.388], ["C", "2i", 0.1833, 0.8223, 0.8858], ["C", "2i", 0.2003, 0.9784, 0.8427], ["C", "2i", 0.2232, 0.6675, 0.4587], ["C", "2i", 0.3116, 0.9105, 0.4335], ["C", "2i", 0.3197, 0.7525, 0.4825], ["C", "2i", 0.4493, 0.3825, 0.878], ["Cl", "2i", 0.1315, 0.4724, 0.196], ["Cl", "2i", 0.3105, 0.3984, 0.7901], ["Cl", "2i", 0.3542, 0.2719, 0.3814], ["Cl", "2i", 0.4951, 0.8122, 0.0564]]}}, "measured": ["Measured at an unlisted temperature: a = 8.791 Å, b = 9.112 Å, c = 10.185 Å, α = 72.48°, β = 66.98° and γ = 81.43° (Kim et al., Acta Crystallographica E, 2009; COD 2222088). The relaxed volume is 6.7% smaller. In the measured cell, the relaxed fractional coordinates put every atom but H within 0.11 Å of its measured place, and every H within 0.37 Å. A measured place of H is often rough, above all where it was found with X-rays, which hardly see H and put it too near the atom that it is bonded to."], "notes_on_the_results": {"notes": ["DFT reaches this structure both by itself and after a learned potential has taken the relaxation's first steps. No distortion of lower symmetry was looked for, except any that an order of spins or orbitals brings, so the crystal may be unstable against one.", "Its volume ends 7% smaller than in the measured structure from which it began. The calculation leaves out thermal and zero-point expansion.", "The strongest bonds, judged by their lengths, form separate PdC₁₀N₂H₈Cl₂ and CH₂Cl₂ groups, and the shortest contact between those is H–Cl at 2.52 Å. Between atoms other than H it is Cl–Cl at 3.15 Å.", "No moments survive from a start with parallel spins.", "The band gap is indirect, from the zone-boundary point k = (0, 0.5, 0.5) to the zone-boundary point k = (0, 0.5, 0). The least direct gap lies at a point near k = (−0.12, 0.53, 0.26). Here k is in the reciprocal axes of the conventional cell."]}, "run_times": {"relaxation_and_ground_state": ["The learned potential PET-MAD, first guess at the structure, which DFT may not use (56 atoms): 48 s on 4 vCPUs (AMD EPYC).", "r²SCAN+rVV10 single point, 2 runs (56 atoms, 18 k-points, spin-polarised): 11 to 14 s each on 16 vCPUs (AMD EPYC).", "r²SCAN+rVV10 relaxation, 4 runs (56 atoms): from 14 s (18 k-points, 2 steps) to 67 s (64 k-points, 2 steps) on 16 vCPUs, summing to 2.1 min.", "r²SCAN+rVV10 single point with band energies, 3 runs (56 atoms, 18 k-points): from 20 s (bands at 37 k-points) to 73 s (bands at 68 k-points) on 16 vCPUs, summing to 1.9 min.", "Together these used 75 vCPU-minutes."]}}